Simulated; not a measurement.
{"formula": "Ca2NiAg", "space_group": "Amm2", "property": "orbital make-up of the electronic states", "method": {"name": "r²SCAN, with Löwdin's projections of the states", "program": "our DFT code", "known_error": "In our tests on 61 crystals, our DFT code and VASP agreed within 0.05 eV on a centre and 1 point on a share nine times in ten, but another choice of orbitals often changes a share by 10 to 60% of itself, and typically moves a centre by 0.1 eV, or by 0.3 for an early metal's d and 0.7 for a metal's p."}, "notes": ["Our DFT code projects the states on free atoms' orbitals, made orthogonal by Löwdin's method, and our own script averages over energy, so counts and shares are approximate.", "A shell's centre is the mean energy of the middle 80% of its filled states, over all its element's atoms, and its marks are the means around their 10% and 90% points. Its count includes its share of the bonds, so a formally empty shell has one too.", "Energies are from the Fermi level, and states are counted down to −12 eV. A shell may have gaps between its marks, so its centre is a mean and needn't be a level. Weight in a distant band can pull a mark far out, and the centre too.", "Densities of states are of both spins, and are converged to about 5%, except beside narrow peaks and in dips. Those at the Fermi level are averaged over about 0.1 eV, so beside a steep edge they take in its tail.", "The empty d shell of Ca is projected on for the shares, and not for the counts.", "The d shell of Ca is wide enough to take in part of the neighbours' states, so its weight at the Fermi level can be too high."], "caution": "Some of these results are doubtful; see the notes after them.", "structure": {"cell": {"a": 4.299, "b": 4.131, "c": 10.849}, "sites": [["Ca", "2a", 0, 0, 0], ["Ca", "2b", 0.5, 0, 0.2851], ["Ni", "2a", 0, 0, 0.7094], ["Ag", "2b", 0.5, 0, 0.579]], "relaxed_in": "r²SCAN", "starting_structure": "a calculated one from the Alexandria database"}, "values": {"filled_shells": {"Ni 3d": {"electrons_per_atom": 9.2, "centre_eV": -1.08, "lower_mark_eV": -1.6, "upper_mark_eV": -0.7}, "Ag 4d": {"electrons_per_atom": 9.9, "centre_eV": -5.3, "lower_mark_eV": -5.5, "upper_mark_eV": -5.1}}, "states_at_the_fermi_level_per_eV_per_atom": 0.43, "mean_states_per_eV_per_atom_in_ranges_from_the_fermi_level": {"−1.5 to 0 eV": 1.79, "−0.3 to 0 eV": 0.5, "0 to 0.3 eV": 0.43, "0 to 1.5 eV": 0.67}, "shares_at_the_fermi_level_percent": {"Ca 3d": 30, "Ni 3d": 24, "Ag 4d": 2, "the rest": 44}, "states_at_the_fermi_level_per_eV_per_atom_of_its_element": {"Ca 3d": 0.26, "Ni 3d": 0.42, "Ag 4d": 0.026}}, "ground_state": {"method": "r²SCAN", "program": "our DFT code", "energy_above_hull_meV_per_atom": 89, "magnetic_order": "none"}, "notes_on_the_results": {"notes": ["Within 1.5 eV of the Fermi level the density of states, per eV and atom and averaged over about 0.1 eV, is highest (4.65) at −1.05 eV. It stays above half of that from −1.28 to −0.88 eV. Within 1.5 eV of the Fermi level it is lowest (0.40) at −0.40 eV.", "The rest of the states lies in shells that aren't named, such as most elements' outer s, or in no orbital, as between the atoms. At the Fermi level it is so large that the named shells are a poor description. Most metals' empty p shells aren't projected on, so their neighbours' counts and shares take in part of that weight."]}, "run_times": {"this_property": ["Our DFT code, r²SCAN single point with density of states, 2 runs (4 atoms, 648 k-points, 4,335-point k-mesh for the density of states): 20 to 24 s each on 16 vCPUs (AMD EPYC).", "Of these, the runs added for the analysis of the shells (methods run: r²SCAN) used 5.3 vCPU-minutes.", "Of these, the runs added for the analysis of the Fermi level (methods run: r²SCAN) used 6.4 vCPU-minutes.", "A calculation may also rest on runs that weren't added for it."]}}